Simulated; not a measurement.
{"what": "the Si 2p XPS line at a defect", "defect": "interstitial H", "place": "9.0 Å into the Si from interface 2, Si(111) under SiO₂", "stack": "SiO₂ on Si(111)", "series": ["XPS lines: interstitial H in a stack of SiO₂ on Si(111), by its depth at interface 2, Si(111) under SiO₂"], "model": "The clean cell has 273 atoms and is 11.5 × 13.3 Å in the plane. It repeats 18 Å of Si and 12 Å of amorphous SiO₂, with no vacuum. In the plane the Si has r²SCAN's lattice constant (a = 5.444 Å). The film is one small, fully bonded network of about 2.3 g/cm³, which stands in for the glass. The channel's atoms with one, two and three bonds to O number 10, 1 and 0 at interface 1, and 10, 0 and 0 at interface 2. The cell is one of 48 networks that were annealed by switching bonds under a model of springs, with six H atoms on chosen sorts of site. The learned potential PET-MAD relaxed the lowest, and r²SCAN chose among eight for a low energy, a clean gap, a small field in the channel and a usual density. The cell was aged until 47 anneals and pushes with PET-MAD proposed nothing that r²SCAN put 0.01 eV lower. r²SCAN then relaxed its atoms and its period. A real interface has many local structures, and this is only one.", "method": "XPS binding energies by ΔSCF in VASP 6.6.1, with plane waves to 420 eV and PAW potentials, in the screened hybrid HSE06, the meta-GGA r²SCAN and the GGA PBEsol, each self-consistent. A binding energy is the total energy with one core electron taken from one atom, less the ground state's, with the atoms held. The valence electrons relax about the hole. The hole is spherical and has no spin, and the other core electrons are frozen, so there are no multiplets, spin–orbit splittings, satellites or widths. The structures were relaxed beforehand in our DFT code's HSE06. The runs have the one k-point (¼, ¼, ¼). The electron leaves the cell, and the hole's periodic images are removed by this study's own solution of Komsa and Pasquarello's model, with the layers' calculated optical permittivities. That leaves a lone hole at its nearest interface, with the thick layer on each side going on for ever, and with any layer of under 8.5 Å between them as it is. No layer has free carriers. The defect has the lowest form that a search found near its site, from starts that were built by rule or proposed by learned potentials. It's named as it was built, and its bonds show what it became. Only a few of the added and near atoms have a hole. Most near ones were picked for a bond to an added atom or for the largest change of their potential in our DFT code, so they aren't typical. Each charge has the spin that a search for lower electronic states found in our DFT code, and keeps it with the hole. Of the charges that stayed at the defect, those given are up to three that HSE06 has lowest as the Fermi level crosses the gap of Si, with the one at its top, and the neutral one of a bare O vacancy. None under −4 was tried, and those over +4 only for some impurities and added protons. The defect's own images are removed by that model too, with static permittivities, and its cell is lined up with the clean stack at the far atoms. The PAW files are H, O and Si_GW. VASP's warning from BRMIX comes once, as a charged cell's run starts from neutral atoms' densities, and is harmless there. Where mixing didn't settle, a run went on by direct minimisation, and any error from FEXCP is that first try's.", "known_errors": "Against measurements, this study's HSE06 values (r²SCAN's at metals) were off on average by 0.32 eV (28.4%) in 55 shifts of atoms at interfaces or defects (with the right sign in 50 of the 51 of 0.3 eV or more), 0.33 eV (12.1%) in 16 shifts between layers (with the right sign in 16 of the 16 of 0.3 eV or more) and 0.42 eV (42% of a typical shift of 1 eV) in 38 lines counted from another element's or from a metal's Fermi level. Our marks are 25% with nine right signs in ten for each of the first two groups, and 0.5 eV for the third. By those, the first misses. Without GeO₂'s values, whose miss led us to change Ge's PAW file, the first group was 0.29 eV (26.6%) off, and the first misses. 49 more measured values have no calculated one. A measured peak's assignment to a bonding is itself often inferred, and some were measured on another shell, as Ga's and Ge's 3d. Of the shifts in the first two groups, Si's 36 were 0.20 eV (10.8%) off. As a test of the frozen core, HSE06's shifts between gas molecules were set against all-electron ΔSCF in PySCF: Si 2p was, on average over 5 shifts, 0.26 eV (12%) too large. In r²SCAN, a cell of twice the area moved six shifts in three clean stacks by up to 0.04 eV (4% of a shift of 1 eV), and a 4 × 4 mesh of k-points by up to 0.01. A shift between two layers includes this model's interface dipole. Its error can only be judged from the band offsets, which have the functional's own error too. In our DFT code's HSE06 its barrier for holes from Si into amorphous SiO₂, as a mean over its interfaces, is 0.90 eV (20%) under the median of 4 laboratories' measurements. Over this study's defects the size checks average 0.02, 0.03 and 0.07 eV at charges 0, ±1 and ±2 (about 9, 3 and 6% of the initial-state changes), though far-reaching forms have none. At ±3 and ±4, where few have one, the correction for the defect's images averages 0.4 eV (25%). No higher charge has one, so those are the least sure. ", "notes": ["No value is given where the hole pulls an empty level under the filled ones, and draws electrons into it, which sudden photoemission need not do. That is so in r²SCAN and PBEsol for Si76 in charge +1 and Si64 in charge +1."], "conventions": "A shift is positive where the binding energy is higher, and counts from a layer's mean line in the clean stack: Si 2p from that of the Si. A mean line is that of the layer's regular inner atoms, with their mean initial state and the mean screening of up to three of them. A shift's initial-state part is that of the core's Kohn–Sham level in the ground state, and its final-state part is the rest, which comes from how the hole is screened. Each binding energy is calculated as a difference from the same line in a gas, and put on an absolute scale by the measured Si 2p at 107.3 eV in SiH₄ (as given in Ozaki, arXiv:1607.05544, 2016). A shift uses no measured value. The valence edge of Si is its bulk's, at the layer's middle in the clean stack, in each functional's own bands, and a crystal's includes spin–orbit coupling. Its distance from this cell's last filled level is our DFT code's, with r²SCAN's for PBEsol. A measurement from the Fermi level is higher by that level's height over the edge. An IAO charge is an atom's charge in our DFT code's intrinsic atomic orbitals, in HSE06, without the hole. Atoms keep their numbers in the clean stack. A depth counts from the plane that divides two layers, which an interface's own atoms can lie on either side of. Both interfaces are Si(111) under SiO₂. Added atoms follow the last. A change is an atom's binding energy with the defect, less its own in the clean stack. Places in Å count from the defect's centre, with z across the layers. A size check is what a cell of twice the area, relaxed again, would add to a line's initial-state part, going by the potential at that atom in our DFT code's HSE06. The values don't include it.", "mean_lines_of_the_clean_stack": [{"line": "Si 2p", "layer": "Si", "inner_atoms": 96, "of_which_a_hole_counts_in_the_mean": 1, "shift_eV": "the zero", "Si 2p binding energy from the valence edge of Si, eV": {"HSE06": 99.15, "r²SCAN": 99.3, "PBEsol": 99.62}, "standard_deviation_of_their_initial_state_shifts_in_PBEsol_eV": 0.06, "slope_of_the_layer's_initial_state_shifts_along_z_in_PBEsol_eV_per_nm": 0.0, "part of the line that is screening by the other layers, in the continuum model, eV": 0.03}, {"line": "Si 2p", "layer": "amorphous SiO₂", "inner_atoms": 20, "of_which_a_hole_counts_in_the_mean": 3, "shift_eV": {"HSE06": 3.85, "r²SCAN": 3.96, "PBEsol": 3.58}, "Si 2p binding energy from the valence edge of Si, eV": {"HSE06": 103.0, "r²SCAN": 103.26, "PBEsol": 103.21}, "standard_deviation_of_their_initial_state_shifts_in_PBEsol_eV": 0.15, "slope_of_the_layer's_initial_state_shifts_along_z_in_PBEsol_eV_per_nm": 0.16, "part of the line that is screening by the other layers, in the continuum model, eV": -0.21}], "the_same_atoms_in_the_clean_stack": [{"atom": "Si76", "place": "8.0 Å into the Si from interface 1", "bonds_angstrom": {"Si64": 2.356, "Si91": 2.356, "Si85": 2.357, "Si95": 2.365}, "iao_charge": 0.0, "Si 2p shift, eV": {"HSE06": 0.0, "r²SCAN": 0.01, "PBEsol": 0.01}, "parts_of_PBEsol's_shift_eV": {"initial_state": 0.01, "final_state": 0.0}}, {"atom": "Si64", "place": "7.8 Å into the Si from interface 2", "bonds_angstrom": {"Si55": 2.355, "Si49": 2.355, "Si76": 2.356, "Si53": 2.357}, "iao_charge": 0.0, "Si 2p shift, eV": {"HSE06": -0.01, "r²SCAN": -0.01, "PBEsol": -0.01}, "parts_of_PBEsol's_shift_eV": {"initial_state": -0.01, "final_state": 0.0}}, {"atom": "Si49", "place": "7.0 Å into the Si from interface 2", "bonds_angstrom": {"Si37": 2.354, "Si64": 2.355, "Si62": 2.359, "Si61": 2.362}, "iao_charge": 0.0, "Si 2p shift, eV": {"HSE06": 0.01, "r²SCAN": 0.01, "PBEsol": 0.01}, "parts_of_PBEsol's_shift_eV": {"initial_state": 0.01, "final_state": 0.0}}], "with_the_defect": [{"charge": "+1", "net_spin_moment_mu_B": 0, "Fermi levels at which our DFT code's HSE06 has it lowest of the charges that stayed at the defect, in eV over the valence edge of Si where that layer comes nearest, in a gap of 1.13 eV": [0.0, 0.81], "place": "9.0 Å into the Si from interface 2", "new_bonds_angstrom": {"Si64–H274": 1.59, "Si76–H274": 1.59}, "broken_bonds_angstrom": {"Si64–Si76": 3.11}, "atoms_with_a_hole": [{"atom": "Si76", "which": "bonded to the added H", "place": "7.6 Å into the Si from interface 1", "bonds_angstrom": {"H274": 1.593, "Si85": 2.338, "Si91": 2.339, "Si95": 2.354}, "iao_charge": 0.22, "Si 2p shift, eV": {"HSE06": 1.15}, "change_eV": {"HSE06": 1.14}, "size_check_eV": 0.01}, {"atom": "Si64", "which": "bonded to the added H", "place": "7.4 Å into the Si from interface 2", "bonds_angstrom": {"H274": 1.595, "Si49": 2.332, "Si55": 2.34, "Si53": 2.34}, "iao_charge": 0.22, "Si 2p shift, eV": {"HSE06": 1.14}, "change_eV": {"HSE06": 1.15}, "size_check_eV": 0.01}, {"atom": "Si49", "which": "3.3 Å from the defect's centre", "place": "7.0 Å into the Si from interface 2", "bonds_angstrom": {"Si64": 2.332, "Si62": 2.356, "Si61": 2.36, "Si37": 2.365}, "iao_charge": -0.01, "Si 2p shift, eV": {"HSE06": 0.49, "r²SCAN": 0.47, "PBEsol": 0.42}, "parts_of_PBEsol's_shift_eV": {"initial_state": 0.42, "final_state": 0.0}, "change_eV": {"HSE06": 0.48, "r²SCAN": 0.46, "PBEsol": 0.41}, "parts_of_PBEsol's_change_eV": {"initial_state": 0.41, "final_state": 0.0}, "size_check_eV": 0.01}], "near_atoms_angstrom": {"H274": [0.0, 0.0, 0.0], "Si76": [0.3, 0.17, 1.56], "Si64": [0.31, 0.17, -1.56], "Si95": [-1.69, -0.98, 2.09], "Si55": [-1.66, 1.33, -2.07], "Si53": [0.32, -2.11, -2.07], "Si85": [0.3, 2.47, 1.96], "Si91": [2.29, -0.99, 1.96], "Si49": [2.29, 1.32, -1.97], "Si80": [-3.52, 0.17, 1.16], "Si68": [-3.51, 0.15, -1.19], "Si84": [-1.59, -3.16, 1.17], "Si72": [-1.61, -3.15, -1.2], "Si78": [-1.62, 3.52, 1.13], "Si81": [2.22, -3.19, 1.13], "Si66": [-1.6, 3.53, -1.22], "Si69": [2.24, -3.17, -1.22]}, "PBEsol's initial-state changes of the near atoms' lines, with no hole, eV": {"Si76 2p": 0.96, "Si64 2p": 0.96, "Si95 2p": 0.35, "Si55 2p": 0.37, "Si53 2p": 0.36, "Si85 2p": 0.38, "Si91 2p": 0.38, "Si49 2p": 0.41, "Si80 2p": 0.31, "Si68 2p": 0.32, "Si84 2p": 0.31, "Si72 2p": 0.31, "Si78 2p": 0.3, "Si81 2p": 0.3, "Si66 2p": 0.3, "Si69 2p": 0.3}}, {"charge": "−1", "net_spin_moment_mu_B": 0, "Fermi levels at which our DFT code's HSE06 has it lowest of the charges that stayed at the defect, in eV over the valence edge of Si where that layer comes nearest, in a gap of 1.13 eV": [0.81, 1.13], "place": "8.5 Å into the Si from interface 2", "new_bonds_angstrom": {"Si64–H274": 1.7}, "atoms_with_a_hole": [{"atom": "Si76", "which": "2.6 Å from the defect's centre", "place": "7.9 Å into the Si from interface 1", "bonds_angstrom": {"Si64": 2.334, "Si91": 2.342, "Si85": 2.343, "Si95": 2.357}, "iao_charge": -0.01, "Si 2p shift, eV": {"HSE06": -0.56, "r²SCAN": -0.55, "PBEsol": -0.48}, "parts_of_PBEsol's_shift_eV": {"initial_state": -0.44, "final_state": -0.04}, "change_eV": {"HSE06": -0.57, "r²SCAN": -0.55, "PBEsol": -0.48}, "parts_of_PBEsol's_change_eV": {"initial_state": -0.45, "final_state": -0.03}, "size_check_eV": 0.01}, {"atom": "Si64", "which": "bonded to the added H", "place": "7.9 Å into the Si from interface 2", "bonds_angstrom": {"H274": 1.699, "Si76": 2.334, "Si53": 2.335, "Si55": 2.335, "Si49": 2.532}, "iao_charge": 0.08, "Si 2p shift, eV": {"HSE06": -0.52, "r²SCAN": -0.52, "PBEsol": -0.47}, "parts_of_PBEsol's_shift_eV": {"initial_state": -0.49, "final_state": 0.02}, "change_eV": {"HSE06": -0.51, "r²SCAN": -0.51, "PBEsol": -0.46}, "parts_of_PBEsol's_change_eV": {"initial_state": -0.47, "final_state": 0.01}, "size_check_eV": 0.02}, {"atom": "Si49", "which": "4.2 Å from the defect's centre", "place": "7.1 Å into the Si from interface 2", "bonds_angstrom": {"Si62": 2.363, "Si37": 2.369, "Si61": 2.372, "Si64": 2.532}, "iao_charge": -0.12, "Si 2p shift, eV": {"HSE06": -0.79, "r²SCAN": -0.76, "PBEsol": -0.66}, "parts_of_PBEsol's_shift_eV": {"initial_state": -0.57, "final_state": -0.09}, "change_eV": {"HSE06": -0.8, "r²SCAN": -0.77, "PBEsol": -0.67}, "parts_of_PBEsol's_change_eV": {"initial_state": -0.58, "final_state": -0.09}, "size_check_eV": 0.02}], "near_atoms_angstrom": {"H274": [0.0, 0.0, 0.0], "Si64": [1.38, 0.83, -0.55], "Si72": [-0.22, -2.31, -0.69], "Si68": [-2.14, 1.0, -0.68], "Si95": [-0.24, -0.1, 2.5], "Si53": [1.72, -1.27, -1.52], "Si76": [1.7, 1.01, 1.75], "Si55": [-0.28, 2.17, -1.51], "Si84": [-0.22, -2.31, 1.67], "Si58": [-2.14, -1.22, -1.48], "Si80": [-2.13, 1.0, 1.66], "Si49": [3.44, 2.04, -1.37], "Si91": [3.63, -0.12, 2.44], "Si69": [3.63, -2.34, -0.71], "Si41": [1.7, -1.22, -3.87], "Si85": [1.69, 3.25, 2.44], "Si43": [-0.24, 2.14, -3.85]}, "PBEsol's initial-state changes of the near atoms' lines, with no hole, eV": {"Si64 2p": -0.47, "Si72 2p": -0.36, "Si68 2p": -0.36, "Si95 2p": -0.35, "Si53 2p": -0.46, "Si76 2p": -0.45, "Si55 2p": -0.47, "Si84 2p": -0.28, "Si58 2p": -0.32, "Si80 2p": -0.3, "Si49 2p": -0.58, "Si91 2p": -0.26, "Si69 2p": -0.28, "Si41 2p": -0.29, "Si85 2p": -0.26, "Si43 2p": -0.29}}], "agreement_of_the_functionals_on_the_changes": {"margin": 0.1, "all methods": {"on_each_atom's_sign": {"agree": 4, "disagree": 0}, "on_each_pair's_order": {"agree": 5, "disagree": 0, "too_close_to_tell": 1}}, "r²SCAN against HSE06": {"on_each_atom's_sign": {"agree": 4, "disagree": 0}, "on_each_pair's_order": {"agree": 5, "disagree": 0, "too_close_to_tell": 1}, "mean_difference": 0.0075, "mean_absolute_difference_as_percent_of_the_mean_size": 3.0, "mean_absolute_difference_in_changes_between_atoms_as_percent_of_their_mean_size": 4.4}, "PBEsol against HSE06": {"on_each_atom's_sign": {"agree": 4, "disagree": 0}, "on_each_pair's_order": {"agree": 5, "disagree": 0, "too_close_to_tell": 1}, "mean_difference": 0.05, "mean_absolute_difference_as_percent_of_the_mean_size": 14.4, "mean_absolute_difference_in_changes_between_atoms_as_percent_of_their_mean_size": 16.4}}, "median minutes for one hole on 32 CPUs, with each functional starting from the last one's orbitals": {"PBEsol": 4.6, "r²SCAN": 5.6, "HSE06": 23.4}, "run_times": ["single points of the ground state in VASP, in PBEsol, then r²SCAN, then HSE06, 3 runs (273 to 274 atoms): 2,600 to 3,846 s each on 32 vCPUs (AMD EPYC).", "single points with a core hole in VASP, in PBEsol, then r²SCAN, then HSE06, 13 runs (273 to 274 atoms): 1,648 to 2,732 s each on 32 vCPUs (AMD EPYC, Intel Xeon)."]}